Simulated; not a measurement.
{"formula": "CsCuInP6O18", "space_group": "P-1", "property": "effective masses", "method": {"name": "r²SCAN without spin–orbit coupling or phonons, as the bare bands' conductivity masses, averaged over each edge's carriers at 300 K", "program": "The DFT code and BoltzTraP2 26.3.1"}, "notes": ["A carrier's mass is the harmonic mean over directions.", "The distance to the next band is the least at one k-point, among the states within 0.1 eV of the edge.", "A density-of-states mass is that of one band with both spins which would hold as many carriers.", "Spin–orbit coupling on its heavy atoms can change the masses markedly.", "The moments are held in their order, which a real crystal may have lost at 300 K. Another order, even of nearly the same energy, can halve or double a heavy mass.", "Values are capped at 50 mₑ. A heavier mass is only rough, and the interpolation's noise can make it far too light.", "Coordinates of k are in the reciprocal axes of the conventional cell.", "The remaining notes are on the crystal's structure and ground state.", "r²SCAN can choose the wrong magnetic order, or give one to a crystal that really has none."], "caution": "Some of these results are doubtful; see the notes after them.", "structure": {"cell": {"a": 5.146, "b": 8.9, "c": 9.391, "alpha": 86.45, "beta": 74.24, "gamma": 73.67}, "sites": [["Cs", "1a", 0, 0, 0], ["Cu", "1e", 0.5, 0.5, 0], ["In", "1f", 0.5, 0, 0.5], ["P", "2i", 0.06, 0.5412, 0.8013], ["P", "2i", 0.1005, 0.7575, 0.5455], ["P", "2i", 0.4998, 0.7571, 0.2503], ["O", "2i", 0.1703, 0.6067, 0.6399], ["O", "2i", 0.1769, 0.8891, 0.6021], ["O", "2i", 0.1841, 0.5974, 0.9069], ["O", "2i", 0.1934, 0.2086, 0.4673], ["O", "2i", 0.1945, 0.3588, 0.7645], ["O", "2i", 0.2507, 0.4256, 0.1653], ["O", "2i", 0.3156, 0.6901, 0.3924], ["O", "2i", 0.401, 0.7462, 0.1191], ["O", "2i", 0.4802, 0.0854, 0.7113]], "relaxed_in": "r²SCAN", "starting_structure": "a calculated one from the Materials Project"}, "values": {"electron_mass_mₑ": 10, "electron_masses_by_direction_mₑ": {"along a": 3.5, "at 2° from the normal to the ab plane": "over 50", "normal to the ac plane": "over 50"}, "electron_density_of_states_mass_mₑ": 7.1, "effective_density_of_conduction_states_at_300_K_per_cm3": 4.7e+20, "conduction_bottom_at": "zone-boundary point k = (0.5, 0.5, 0)", "distance_to_the_next_conduction_band_of_its_spin_eV": 2.89, "distance_to_the_conduction_bottom_of_the_other_spin_eV": 2.46, "hole_mass_mₑ": "over 50", "hole_masses_by_direction_mₑ": {"at 11° from a": "over 50", "at 19° from the normal to the ac plane": "over 50", "at 19° from the normal to the ab plane": "over 50"}, "hole_density_of_states_mass_mₑ": 13, "effective_density_of_valence_states_at_300_K_per_cm3": 1.2e+21, "valence_top_at": "zone-boundary point k = (0.5, 0, 0)", "distance_to_the_next_valence_band_of_its_spin_eV": 0.87, "distance_to_the_valence_top_of_the_other_spin_eV": 0.68}, "ground_state": {"method": "r²SCAN", "program": "dft", "energy_above_hull_meV_per_atom": 0, "magnetic_order": "ferromagnetic", "kind_of_order_is_decided_in_this_method": false}, "notes_on_the_results": {"notes": ["The conduction band comes within 0.02 eV of its bottom at the zone-boundary point k = (0.5, 0, 0) too.", "Electrons, whose edge lies at the zone-boundary point k = (0.5, 0.5, 0): 3.50 mₑ along a, 480 at 2° from the normal to the ab plane and 6600 normal to the ac plane, with a harmonic mean of 10.4. Their band comes within 0.02 eV of that edge at the zone-boundary point k = (0.5, 0, 0), where the gap counts as direct. Their density-of-states mass, that of one band with both spins which would hold as many carriers as all their valleys do, is 7.05 mₑ. At the edge's own wavevector, the next band of its spin lies 3.55 eV higher. Among the states within 0.1 eV of the edge, that vertical distance falls to about 2.89 eV. The other spin's edge lies about 2.46 eV higher.", "Holes, whose edge lies at the zone-boundary point k = (0.5, 0, 0): 89 mₑ at 11° from a, 120 at 19° from the normal to the ac plane and 600 at 19° from the normal to the ab plane, with a harmonic mean of 140. Their density-of-states mass, that of one band with both spins which would hold as many carriers as all their valleys do, is 13.4 mₑ. At the edge's own wavevector, the next band of its spin lies 0.89 eV lower. Among the states within 0.1 eV of the edge, that vertical distance falls to about 0.87 eV. The other spin's edge lies about 0.68 eV lower.", "HSE06 puts the valence top at zone-boundary point k = (0, 0.5, −0.5), so the holes' masses may differ from these.", "The gap of these bands, 1.45 eV, is well under HSE06's, 4.50, but HSE06 can overstate the gaps of such compounds, so either may be the nearer.", "The remaining notes are on the crystal's structure and ground state.", "The crystal's relaxation began in space group P1 with 27 atoms in the primitive cell, and ended within 0.03 Å of the higher symmetry of space group P-1.", "The magnetic order is undecided, since the lowest states are too close to rank with confidence.", "The gap depends on the order: in r²SCAN and on the same k-points, another state, with opposed spins and no net moment, has a gap that is 0.11 eV wider.", "Without a U, the gap in r²SCAN of a compound with moments on an open d shell can be several times too narrow."], "on_the_method": {"known_error": "We have no test on magnets or on bands as narrow as its electrons' and holes', whose masses depend strongly on the functional, and whose real carriers often hop as small polarons."}}, "run_times": {"this_property": ["r²SCAN single point with band energies, 5 runs (27 atoms, 120 k-points, spin-polarised): from 26 s (bands at 1 k-point) to 5.7 min (bands at 320 k-points) on 16 vCPUs, summing to 16 min.", "BoltzTraP2, band interpolation and Boltzmann transport (27 atoms, 2 bands, 246 irreducible k-points): 2 s on 4 vCPUs (Intel Xeon).", "Together these used 4.4 vCPU-hours."]}}